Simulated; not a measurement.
{"material": "amorphous Pr₀.₈B₀.₂O₁.₅ on monolayer WS₂", "family": "amorphous insulators on monolayer channels", "design": {"channel": "WS2", "host": "Pr", "guest": "B", "share": 0.2, "nitrogen": 0}, "what": "one periodic stack of amorphous Pr₀.₈B₀.₂O₁.₅ and monolayer WS₂, with two interfaces", "formula": "Pr35W12B9H8O70S24", "method": "A stack is periodic, with one perfect trigonal prismatic sheet of 12 formula units between the two faces of a film of the insulator. The film was melted and quenched alone by the learned potential PET-MAD, with every mass set to 25 u, and four hydrogens on each face, which extra anions balance (two H₂O in an oxide). Restraints kept it within 21 Å, the anions apart, and each hydrogen on an anion near its face. That potential, with D3's dispersion, laid the sheet on the film and set the stack's height. Then r²SCAN+rVV10 relaxed its atoms for up to about eight steps at Γ, and r²SCAN at one other k-point lined up the sheet and the film's middle by the potentials at their atoms. The insulator's edges are medians over 6 cells of the glass alone, which PET-MAD quenched and r²SCAN relaxed. They are from PBE0 with 1/ε∞ of exact exchange, in one snapshot of PET-MAD's zero-point and 300 K vibrations. The sheet is cut from the 2H crystal, as r²SCAN+rVV10 relaxes that. Its edges are the free sheet's in HSE06, each moved as spin–orbit coupling moves r²SCAN's. The code is our DFT code, but for the crystal, the spin–orbit shifts and the glass's ε∞, which are VASP's.", "check_against_measurements": {"summary": "This method failed its check, against 20 barriers for holes by photoemission on MoS₂ and WS₂ of one or more layers. A change of insulator was 1.31 eV off (root mean square), where 0.5 was allowed and predicting no change gives 1.28. The values were 1.0 eV off, and the worst, one each of TiO₂ and ZnO, 2.5 eV. Three changes of channel on silica were 0.95 eV off, against 0.57. Six conduction edges by internal photoemission were from 0.4 eV too low to 1.4 eV too high. These figures are from before hydrogen was tethered to the anions in the melt. The channel's gap, which the barrier for electrons subtracts, is unchecked, as are the density, the permittivity and the bonds.", "properties": {}}, "known_limit": "Where our DFT code holds a lanthanide's 4f shell in the core, it uses pslibrary's PAW files with an added f projector. That projector was set by agreement with VASP, so a repeat in VASP isn't wholly independent.", "caveats": ["The barriers rest on the dipoles of the film's faces, which the potential and the assumed amount of hydrogen set, and the standard errors leave that out. The potential feels no long-range field, and nothing keeps a film unpolarised. So a stack's barriers are for the film's middle, between faces whose own can differ by 2 eV. An insulator that is grown on a sheet may meet it quite differently, and its screening of the sheet's gap isn't included.", "A stack has a gap if r²SCAN gives it over 0.3 eV at its one k-point. The others are averaged in, and the mean is unsound if they are the majority.", "The learned potential treated Pr as La. DFT has Pr with its 4f shell in the core, so the edges leave out any 4f levels.", "By our own rule, a cell is partly crystallised if its cations' strongest Bragg peak is over half a perfect crystal's. Glassy ones have 0.15 to 0.4 of it, and some lie between.", "The hybrid's gaps of these glasses can miss those of real films by about 2 eV either way. Silica's is 9.9 eV against a measured 8.9 (Afanas'ev and Stesmans, 2000).", "The quick quench leaves defects in some films, such as molecules of water, or silicon with under four anions."], "this_stack": {"electron_barrier_ev": 2.859, "hole_barrier_ev": 0.517, "r2scan_gap_at_one_k_point_ev": 1.364}, "mean_of_all_stacks": {"electron_barrier_ev": 3.317, "hole_barrier_ev": 0.06, "percent_with_a_gap": 100.0}, "partly_crystallised": false, "strongest_bragg_peak_of_the_cations": 0.207, "closest_pair_across_without_hydrogen": {"atoms": "S–O", "angstrom": 2.75}, "hydrogens_on_no_anion": 0, "oxygens_with_two_or_more_hydrogens": 0, "quench_ps": 14.7, "structure_from_learned_potential": {"lattice_angstrom": [[10.97, 0.0, 0.0], [-5.485, 9.5, 0.0], [0.0, 0.0, 25.873]], "sites_fractional": [["W", 0.1572, 0.6859, 0.0578], ["S", 0.8247, 0.3538, 0.9977], ["S", 0.8232, 0.3551, 0.1163], ["W", 0.3255, 0.0196, 0.0582], ["S", 0.9919, 0.6881, 0.9971], ["S", 0.9901, 0.6851, 0.1183], ["W", 0.1585, 0.1867, 0.0582], ["S", 0.8241, 0.8531, 0.9977], ["S", 0.8225, 0.8529, 0.1188], ["W", 0.3227, 0.5185, 0.057], ["S", 0.9905, 0.1856, 0.9987], ["S", 0.992, 0.1867, 0.1179], ["W", 0.4896, 0.8522, 0.0574], ["S", 0.1567, 0.5198, 0.9969], ["S", 0.1576, 0.5195, 0.1181], ["W", 0.4905, 0.3523, 0.0569], ["S", 0.157, 0.0176, 0.9989], ["S", 0.1572, 0.0196, 0.1186], ["W", 0.6571, 0.6858, 0.0576], ["S", 0.3226, 0.3512, 0.9964], ["S", 0.3247, 0.3535, 0.1177], ["W", 0.824, 0.0188, 0.0581], ["S", 0.4907, 0.6866, 0.9969], ["S", 0.4893, 0.6846, 0.1171], ["W", 0.6559, 0.1862, 0.0572], ["S", 0.3237, 0.853, 0.9974], ["S", 0.3241, 0.8522, 0.1182], ["W", 0.824, 0.522, 0.0568], ["S", 0.4899, 0.1846, 0.9964], ["S", 0.4919, 0.1875, 0.118], ["W", 0.9894, 0.8514, 0.0585], ["S", 0.6568, 0.5203, 0.9964], ["S", 0.6567, 0.5188, 0.1175], ["W", 0.9923, 0.3542, 0.0579], ["S", 0.6578, 0.0193, 0.9971], ["S", 0.657, 0.0202, 0.1173], ["O", 0.3244, 0.379, 0.4867], ["O", 0.0001, 0.8504, 0.8802], ["Pr", 0.6894, 0.6437, 0.3202], ["O", 0.5706, 0.4221, 0.3717], ["Pr", 0.2115, 0.4649, 0.418], ["Pr", 0.103, 0.1054, 0.8892], ["O", 0.6471, 0.159, 0.5612], ["Pr", 0.7124, 0.6557, 0.6805], ["O", 0.8469, 0.2236, 0.2039], ["O", 0.8398, 0.3772, 0.4993], ["Pr", 0.3659, 0.9829, 0.7075], ["O", 0.1954, 0.9625, 0.7783], ["Pr", 0.581, 0.1177, 0.3811], ["Pr", 0.7965, 0.5403, 0.4301], ["O", 0.5253, 0.2999, 0.6289], ["Pr", 0.7916, 0.1143, 0.5058], ["O", 0.4027, 0.8356, 0.7654], ["O", 0.2215, 0.7259, 0.2465], ["B", 0.9453, 0.3381, 0.2279], ["O", 0.8771, 0.5825, 0.3433], ["Pr", 0.3864, 0.7024, 0.3015], ["O", 0.4439, 0.4326, 0.6776], ["O", 0.293, 0.7689, 0.6596], ["O", 0.3874, 0.8253, 0.8744], ["O", 0.3149, 0.8542, 0.5538], ["B", 0.2818, 0.9276, 0.3892], ["O", 0.8996, 0.7881, 0.6146], ["O", 0.0189, 0.6395, 0.796], ["Pr", 0.4356, 0.0523, 0.8419], ["Pr", 0.4859, 0.8244, 0.5993], ["Pr", 0.0889, 0.7596, 0.3095], ["O", 0.9672, 0.6931, 0.7125], ["Pr", 0.042, 0.0334, 0.6561], ["O", 0.0369, 0.3469, 0.4925], ["O", 0.7425, 0.1334, 0.3187], ["Pr", 0.1827, 0.7697, 0.482], ["O", 0.7002, 0.8096, 0.8056], ["O", 0.0485, 0.0598, 0.8003], ["Pr", 0.748, 0.3507, 0.7715], ["B", 0.42, 0.3295, 0.6428], ["Pr", 0.8119, 0.2126, 0.639], ["O", 0.4496, 0.5522, 0.3767], ["O", 0.0569, 0.3522, 0.2552], ["B", 0.4556, 0.3904, 0.4945], ["Pr", 0.4301, 0.3834, 0.7864], ["Pr", 0.0412, 0.2709, 0.7558], ["O", 0.3175, 0.3018, 0.3761], ["O", 0.6438, 0.8301, 0.3144], ["O", 0.5044, 0.8262, 0.2235], ["O", 0.447, 0.5817, 0.8555], ["O", 0.0404, 0.2511, 0.3642], ["B", 0.1627, 0.0667, 0.7723], ["O", 0.7571, 0.7467, 0.4016], ["Pr", 0.8441, 0.2307, 0.887], ["Pr", 0.1782, 0.2576, 0.2962], ["O", 0.4121, 0.4971, 0.2697], ["Pr", 0.7303, 0.009, 0.2443], ["O", 0.9633, 0.0397, 0.4571], ["O", 0.3385, 0.6865, 0.4546], ["O", 0.2001, 0.9588, 0.642], ["O", 0.3302, 0.2108, 0.8496], ["O", 0.1128, 0.3339, 0.8862], ["Pr", 0.5648, 0.7311, 0.4547], ["Pr", 0.9055, 0.8682, 0.5303], ["O", 0.0676, 0.2956, 0.6631], ["O", 0.0283, 0.5252, 0.4429], ["Pr", 0.3039, 0.5674, 0.6865], ["O", 0.9304, 0.3421, 0.8133], ["Pr", 0.6218, 0.8481, 0.8787], ["O", 0.2165, 0.1669, 0.734], ["O", 0.8063, 0.1874, 0.7256], ["O", 0.6839, 0.5322, 0.7607], ["B", 0.4481, 0.4232, 0.3757], ["O", 0.6701, 0.9916, 0.4271], ["O", 0.6493, 0.0525, 0.8374], ["Pr", 0.1674, 0.3449, 0.5724], ["B", 0.9989, 0.9531, 0.2791], ["O", 0.5549, 0.7347, 0.6771], ["O", 0.1596, 0.9929, 0.5199], ["B", 0.9685, 0.4193, 0.479], ["Pr", 0.9265, 0.3853, 0.3355], ["O", 0.8657, 0.0406, 0.8939], ["O", 0.1379, 0.8623, 0.3964], ["O", 0.3587, 0.0147, 0.4299], ["O", 0.935, 0.6857, 0.5019], ["O", 0.2688, 0.4634, 0.7689], ["O", 0.6582, 0.3017, 0.8642], ["O", 0.5762, 0.0102, 0.6606], ["Pr", 0.0694, 0.6956, 0.6309], ["Pr", 0.6518, 0.931, 0.7418], ["Pr", 0.697, 0.3982, 0.5596], ["Pr", 0.9043, 0.7916, 0.7939], ["O", 0.8656, 0.448, 0.6194], ["B", 0.0237, 0.6278, 0.7434], ["Pr", 0.2051, 0.1242, 0.4483], ["O", 0.8555, 0.8965, 0.7119], ["O", 0.6693, 0.8603, 0.5288], ["O", 0.0776, 0.5527, 0.7199], ["Pr", 0.2548, 0.6486, 0.8212], ["O", 0.1705, 0.57, 0.3434], ["O", 0.4557, 0.2673, 0.5055], ["O", 0.1385, 0.0097, 0.291], ["O", 0.5824, 0.5154, 0.4915], ["O", 0.9178, 0.4521, 0.2369], ["O", 0.2932, 0.2501, 0.6152], ["O", 0.7631, 0.319, 0.4007], ["O", 0.9477, 0.0455, 0.2783], ["O", 0.3435, 0.9051, 0.3471], ["O", 0.5131, 0.1843, 0.7653], ["Pr", 0.8449, 0.0013, 0.3744], ["O", 0.9096, 0.8109, 0.276], ["O", 0.9299, 0.1072, 0.5792], ["Pr", 0.3658, 0.0823, 0.5725], ["O", 0.3009, 0.5659, 0.5948], ["H", 0.2507, 0.7762, 0.2143], ["H", 0.4523, 0.8127, 0.1921], ["H", 0.8382, 0.4356, 0.216], ["H", 0.4184, 0.5009, 0.2324], ["H", 0.3995, 0.5224, 0.8848], ["H", 0.9944, 0.7829, 0.9052], ["H", 0.6415, 0.3645, 0.885], ["H", 0.1669, 0.3884, 0.9154]]}, "structure_after_r2scan": {"lattice_angstrom": [[10.97, 0.0, 0.0], [-5.485, 9.5, 0.0], [0.0, 0.0, 25.873]], "sites_fractional": [["W", 0.1532, 0.6821, 0.0566], ["S", 0.8208, 0.349, 0.9958], ["S", 0.8194, 0.351, 0.1159], ["W", 0.3211, 0.0152, 0.0568], ["S", 0.9878, 0.6837, 0.9954], ["S", 0.9857, 0.6813, 0.1171], ["W", 0.1535, 0.1828, 0.0565], ["S", 0.8198, 0.8498, 0.996], ["S", 0.8193, 0.8477, 0.118], ["W", 0.3194, 0.5151, 0.0557], ["S", 0.9844, 0.1804, 0.9972], ["S", 0.989, 0.1829, 0.1178], ["W", 0.4856, 0.8481, 0.0564], ["S", 0.1524, 0.5155, 0.9955], ["S", 0.1542, 0.5157, 0.1175], ["W", 0.4867, 0.3488, 0.0561], ["S", 0.1537, 0.0143, 0.9965], ["S", 0.1534, 0.0154, 0.1171], ["W", 0.6534, 0.6823, 0.0565], ["S", 0.32, 0.3485, 0.9952], ["S", 0.3204, 0.3495, 0.1168], ["W", 0.8203, 0.0153, 0.0576], ["S", 0.4872, 0.683, 0.9953], ["S", 0.4855, 0.6803, 0.1164], ["W", 0.6532, 0.1822, 0.0565], ["S", 0.3195, 0.8483, 0.9957], ["S", 0.3196, 0.8483, 0.1175], ["W", 0.8201, 0.517, 0.0555], ["S", 0.4864, 0.1814, 0.9955], ["S", 0.4873, 0.1827, 0.1172], ["W", 0.9855, 0.848, 0.0567], ["S", 0.6525, 0.5161, 0.995], ["S", 0.6536, 0.5152, 0.1168], ["W", 0.9874, 0.3488, 0.0571], ["S", 0.6542, 0.0151, 0.9959], ["S", 0.6516, 0.0148, 0.1171], ["O", 0.3228, 0.382, 0.4884], ["O", 0.0013, 0.8457, 0.878], ["Pr", 0.6839, 0.6471, 0.3252], ["O", 0.5618, 0.4333, 0.3749], ["Pr", 0.2033, 0.467, 0.42], ["Pr", 0.11, 0.0975, 0.8836], ["O", 0.6526, 0.1611, 0.5638], ["Pr", 0.7205, 0.6631, 0.6792], ["O", 0.8354, 0.206, 0.2], ["O", 0.8233, 0.3586, 0.4924], ["Pr", 0.3695, 0.979, 0.7057], ["O", 0.1876, 0.9661, 0.7728], ["Pr", 0.5794, 0.1019, 0.3837], ["Pr", 0.7865, 0.5322, 0.43], ["O", 0.5355, 0.3195, 0.6214], ["Pr", 0.7983, 0.1141, 0.509], ["O", 0.4145, 0.8499, 0.7686], ["O", 0.2164, 0.7293, 0.25], ["B", 0.9272, 0.319, 0.2273], ["O", 0.87, 0.5838, 0.3443], ["Pr", 0.3792, 0.7024, 0.3066], ["O", 0.4466, 0.4319, 0.6766], ["O", 0.2937, 0.7654, 0.6613], ["O", 0.3919, 0.8454, 0.8766], ["O", 0.3106, 0.85, 0.5563], ["B", 0.2808, 0.929, 0.3911], ["O", 0.9056, 0.7925, 0.6144], ["O", 0.0333, 0.6549, 0.7992], ["Pr", 0.4463, 0.0563, 0.8361], ["Pr", 0.4905, 0.828, 0.6001], ["Pr", 0.0835, 0.7604, 0.3142], ["O", 0.9817, 0.6875, 0.7124], ["Pr", 0.0488, 0.0407, 0.6525], ["O", 0.0374, 0.3565, 0.4966], ["O", 0.7335, 0.133, 0.3171], ["Pr", 0.1771, 0.7684, 0.4833], ["O", 0.7003, 0.8018, 0.8034], ["O", 0.0482, 0.0697, 0.7972], ["Pr", 0.7613, 0.3511, 0.7735], ["B", 0.4254, 0.3374, 0.6379], ["Pr", 0.8219, 0.2218, 0.6382], ["O", 0.4418, 0.5635, 0.3798], ["O", 0.043, 0.3409, 0.2531], ["B", 0.4541, 0.3917, 0.4957], ["Pr", 0.4383, 0.3658, 0.7711], ["Pr", 0.0585, 0.2894, 0.7538], ["O", 0.3074, 0.3132, 0.3786], ["O", 0.6377, 0.8329, 0.3204], ["O", 0.498, 0.8145, 0.2262], ["O", 0.4177, 0.6028, 0.8731], ["O", 0.0284, 0.2537, 0.367], ["B", 0.1585, 0.0722, 0.7679], ["O", 0.7576, 0.7495, 0.4062], ["Pr", 0.8515, 0.2261, 0.886], ["Pr", 0.167, 0.2586, 0.3], ["O", 0.3998, 0.4954, 0.2759], ["Pr", 0.7204, 0.0003, 0.2496], ["O", 0.9685, 0.0444, 0.4591], ["O", 0.3349, 0.6934, 0.4542], ["O", 0.2109, 0.9685, 0.6407], ["O", 0.3372, 0.2073, 0.8462], ["O", 0.1075, 0.3095, 0.9011], ["Pr", 0.5602, 0.7306, 0.458], ["Pr", 0.9052, 0.8613, 0.5282], ["O", 0.0845, 0.3159, 0.6614], ["O", 0.0196, 0.5239, 0.443], ["Pr", 0.3131, 0.5713, 0.6863], ["O", 0.9539, 0.355, 0.8178], ["Pr", 0.6224, 0.8519, 0.8745], ["O", 0.2147, 0.1752, 0.7304], ["O", 0.8196, 0.1995, 0.7259], ["O", 0.6948, 0.5282, 0.7566], ["B", 0.439, 0.4335, 0.3781], ["O", 0.672, 0.9896, 0.4313], ["O", 0.6682, 0.0605, 0.8308], ["Pr", 0.1754, 0.3556, 0.5724], ["B", 0.9921, 0.9527, 0.2844], ["O", 0.5627, 0.7414, 0.6775], ["O", 0.1593, 0.984, 0.5202], ["B", 0.96, 0.4164, 0.4785], ["Pr", 0.9157, 0.3832, 0.3346], ["O", 0.8619, 0.0269, 0.8987], ["O", 0.137, 0.8593, 0.3998], ["O", 0.359, 0.0246, 0.4292], ["O", 0.9234, 0.6655, 0.5082], ["O", 0.2922, 0.4728, 0.7714], ["O", 0.6642, 0.2917, 0.8646], ["O", 0.5785, 0.0159, 0.6622], ["Pr", 0.078, 0.7101, 0.6268], ["Pr", 0.6665, 0.941, 0.7404], ["Pr", 0.7116, 0.4084, 0.5572], ["Pr", 0.9138, 0.7959, 0.7894], ["O", 0.8844, 0.4554, 0.6152], ["B", 0.0393, 0.6315, 0.747], ["Pr", 0.2132, 0.1307, 0.4512], ["O", 0.8661, 0.901, 0.7112], ["O", 0.675, 0.8601, 0.5317], ["O", 0.098, 0.5523, 0.731], ["Pr", 0.2637, 0.6558, 0.8193], ["O", 0.1591, 0.5675, 0.3445], ["O", 0.4516, 0.2659, 0.5038], ["O", 0.1313, 0.0123, 0.2983], ["O", 0.5818, 0.5163, 0.4937], ["O", 0.8893, 0.4256, 0.2388], ["O", 0.2972, 0.2538, 0.612], ["O", 0.7456, 0.3186, 0.396], ["O", 0.9384, 0.0428, 0.2824], ["O", 0.3408, 0.9021, 0.3493], ["O", 0.52, 0.1934, 0.7588], ["Pr", 0.8467, 0.0012, 0.3786], ["O", 0.9055, 0.8105, 0.2793], ["O", 0.9363, 0.1144, 0.5823], ["Pr", 0.3741, 0.0869, 0.5714], ["O", 0.3241, 0.5752, 0.595], ["H", 0.2546, 0.7954, 0.2219], ["H", 0.4354, 0.797, 0.1977], ["H", 0.8027, 0.4022, 0.2214], ["H", 0.4081, 0.5029, 0.2387], ["H", 0.4161, 0.5143, 0.8765], ["H", 0.0438, 0.7881, 0.8829], ["H", 0.6402, 0.3546, 0.882], ["H", 0.1905, 0.3994, 0.8941]]}, "definitions": "The barrier for holes is the channel's valence edge less the insulator's, and that for electrons is the insulator's conduction edge less the channel's. By our own rule, the glass's valence edge passes over one filled level for every 20 anions, which in oxides usually puts it 0.2 to 0.7 eV under the highest, and with nitrogen can put it further. Its conduction edge passes over up to as many empty levels that are spread over fewer than ten atoms.", "run_times": ["r²SCAN and HSE06 on the channel in our DFT code, 2 runs (3 to 12 atoms): 22 to 28 s each on 16 vCPUs (AMD EPYC, Intel Xeon).", "melt, quench and vibrations of the glass with PET-MAD, 6 runs (100 atoms): 1,497 to 2,666 s each on 4 vCPUs (AMD EPYC).", "r²SCAN relaxation of the glass in our DFT code, 6 runs (100 atoms): 175 to 558 s each on 16 vCPUs (AMD EPYC).", "levels of the glass in our DFT code, once with HSE06 and twice with dielectric-dependent PBE0, 6 runs (100 atoms): 219 to 493 s each on 16 vCPUs (AMD EPYC, Intel Xeon).", "melt and quench of the film with PET-MAD, 16 runs (122 atoms): 858 to 2,752 s each on 4 vCPUs (AMD EPYC, Intel Xeon).", "relaxation of the sheet on the film with PET-MAD and D3, 16 runs (158 atoms): 400 to 830 s each on 4 vCPUs (AMD EPYC).", "r²SCAN+rVV10 relaxation of the stack in our DFT code, 16 runs (158 atoms): 98 to 205 s each on 16 vCPUs (AMD EPYC, Intel Xeon)."]}